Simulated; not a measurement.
{"formula": "BaNiPuS3", "space_group": "Cmcm", "property": "orbital make-up of the electronic states", "method": {"name": "r²SCAN, with Löwdin's projections of the states", "program": "our DFT code", "known_error": "In our tests on 61 crystals, our DFT code and VASP agreed within 0.05 eV on a centre and 1 point on a share nine times in ten, but another choice of orbitals often changes a share by 10 to 60% of itself, and typically moves a centre by 0.1 eV, or by 0.3 for an early metal's d and 0.7 for a metal's p."}, "notes": ["Our DFT code projects the states on free atoms' orbitals, made orthogonal by Löwdin's method, and our own script averages over energy, so counts and shares are approximate.", "A shell's centre is the mean energy of the middle 80% of its filled states, over all its element's atoms, and its marks are the means around their 10% and 90% points. Its count includes its share of the bonds, so a formally empty shell has one too.", "Energies are from the Fermi level, and states are counted down to −12 eV, or −17 for Ba 5p, Pu 6d and S 3p. A shell may have gaps between its marks, so its centre is a mean and needn't be a level. Weight in a distant band can pull a mark far out, and the centre too.", "In reality the 5f states of Pu are much changed by spin–orbit coupling and by correlation, which are left out, so their figures are only a rough guide.", "Densities of states are of both spins, and are converged to about 5%, except beside narrow peaks and in dips. Those at the Fermi level are averaged over about 0.1 eV, so beside a steep edge they take in its tail.", "The rest of the states lies in shells that aren't named, such as most elements' outer s, or in no orbital, as between the atoms. Most metals' empty p shells aren't projected on, so their neighbours' counts and shares take in part of that weight.", "The empty d shell of Ba is projected on for the shares, and not for the counts.", "The d shells of Ba and Pu are wide enough to take in part of the neighbours' states, so their weight in the filled states and at the Fermi level can be too high.", "These states are calculated without spin–orbit coupling, which would split Ba 5p.", "The remaining notes are on the crystal's structure and ground state.", "A partly filled 5f shell has several states in r²SCAN, and a calculation can end in one that is up to 0.1 eV per atom above the lowest, with another gap and another ranking of the magnetic orders. In our tests, r²SCAN's volumes for metals with moments on plutonium ran from 6% too small to 10% too large.", "The ground state's moments on plutonium are the spins alone, without the orbital moments that spin–orbit coupling brings. The real moments on plutonium, and their order, may be quite different, and in many such metals they vanish.", "DFT can miss strong correlation in the 5f bands of plutonium, so the real states at the Fermi level may be quite different.", "Without a U, r²SCAN can turn an insulating sulfide or selenide with moments into a metal, as r²SCAN did GaV₄S₈ in our tests, though most such metals had no gap in HSE06 either.", "r²SCAN can give a metal moments that are too large, or that the real one lacks, and can choose the wrong order."], "caution": "The crystal's structure or ground state is in some doubt; see the notes after the results.", "structure": {"cell": {"a": 3.969, "b": 13.57, "c": 10.195}, "sites": [["Ba", "4c", 0, 0.2596, 0.25], ["Ni", "4c", 0, 0.5299, 0.25], ["Pu", "4a", 0, 0, 0], ["S", "4c", 0, 0.9386, 0.25], ["S", "8f", 0, 0.3682, 0.571]], "relaxed_in": "r²SCAN", "starting_structure": "a calculated one from the Open Quantum Materials Database"}, "values": {"filled_shells": {"Ba 5p": {"electrons_per_atom": 6.0, "centre_eV": -13.6, "lower_mark_eV": -14.5, "upper_mark_eV": -12.6}, "Ni 3d": {"electrons_per_atom": 8.8, "centre_eV": -1.7, "lower_mark_eV": -4.0, "upper_mark_eV": -0.6}, "Pu 6d": {"electrons_per_atom": 2.5, "centre_eV": null, "lower_mark_eV": null, "upper_mark_eV": -1.2}, "Pu 5f": {"electrons_per_atom": 5.3, "centre_eV": -1.4, "lower_mark_eV": -2.9, "upper_mark_eV": -0.6}, "S 3p": {"electrons_per_atom": 4.8, "centre_eV": -3.84, "lower_mark_eV": -5.3, "upper_mark_eV": -1.9}}, "states_at_the_fermi_level_per_eV_per_atom": 0.45, "mean_states_per_eV_per_atom_in_ranges_from_the_fermi_level": {"−1.5 to 0 eV": 1.13, "−0.3 to 0 eV": 0.39, "0 to 0.3 eV": 0.64, "0 to 1.5 eV": 0.37}, "shares_at_the_fermi_level_percent": {"Pu 5f": 61, "Ni 3d": 25, "S 3p": 7, "Pu 6d": 2, "Ba 5d": 2, "the rest": 2}, "states_at_the_fermi_level_per_eV_per_atom_of_its_element": {"Ba 5d": 0.054, "Ni 3d": 0.67, "Pu 6d": 0.066, "Pu 5f": 1.65, "S 3p": 0.065}}, "ground_state": {"method": "r²SCAN", "program": "our DFT code", "energy_above_hull_meV_per_atom": 0, "magnetic_order": "ferrimagnetic", "kind_of_order_is_decided_in_this_method": false}, "notes_on_the_results": {"notes": ["Part of Pu 6d lies far down, among the s bands, which pull its lower mark down to −13.7 eV, and can pull its centre too, which comes out at −5.49 eV, so neither is given as a value.", "Within 1.5 eV of the Fermi level the density of states, per eV and atom and averaged over about 0.1 eV, is highest (2.11) at −1.35 eV. It stays above half of that from −1.93 to −0.88 eV, which reaches beyond those 1.5 eV. Within 1.5 eV of the Fermi level it is lowest (0.086) at +1.00 eV.", "The remaining notes are on the crystal's structure and ground state.", "The magnetic order is undecided, since the lowest states are too close to rank with confidence."]}, "run_times": {"this_property": ["Our DFT code, r²SCAN single point with density of states, 2 runs (12 atoms, 324 k-points, 2,023-point k-mesh for the density of states, spin-polarised): 2.9 to 3.9 min each on 16 vCPUs (Intel Xeon).", "Of these, the runs added for the analysis of the shells (methods run: r²SCAN) used 46 vCPU-minutes.", "Of these, the runs added for the analysis of the Fermi level (methods run: r²SCAN) used 62 vCPU-minutes.", "A calculation may also rest on runs that weren't added for it."]}}